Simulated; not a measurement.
{"formula": "Ti8In", "space_group": "I4/mmm", "property": "Bader charges", "method": {"name": "r²SCAN, with Bader's analysis of an all-electron density by linearised augmented plane waves (LAPW), on the structure that was relaxed by PAW", "program": "The DFT code, after a first analysis in the DFT code", "known_error": "LAPW is used since a first analysis by PAW showed a very flat density between the atoms. There a small change of the density can create, remove or multiply the electrons outside the atoms, and the DFT code warns that even a small error or strain can change an atom's charge by over 1 e. We give no figure for LAPW's own error, and these values are for one functional, one volume and one k-mesh, and for its default basis. A larger basis can still change or remove a faint maximum."}, "notes": ["Sites are numbered by element in the order of the structure's list, and are given only where an element's atoms differ by 0.05 e or more.", "A Bader charge is not an oxidation state: in a salt it's usually smaller, and in an alloy it also counts how the atoms share the space.", "Our own script averages the atoms' charges, and gives any maximum of the density on a bond between two like atoms of a non-metal or metalloid to those atoms.", "Electrons between the atoms, as in an electride, count as an atom's unless the density has a maximum there."], "caution": "The crystal's structure or ground state is in some doubt; see the notes after the results.", "values": {"mean_charges_e": {"Ti": 0.23, "In": -1.6}, "charges_of_unlike_sites_e": {"Ti1": 0.1, "Ti2": 0.36}, "mean_basin_volumes_Å3": {"Ti": 16.4, "In": 27.7}, "electrons_outside_the_atoms_per_formula_unit": 0.25}, "structure": {"cell": {"a": 8.929, "c": 4.011}, "sites": [["Ti", "8h", 0.3287, 0.3287, 0], ["Ti", "8i", 0.339, 0, 0], ["In", "2a", 0, 0, 0]], "relaxed_in": "r²SCAN", "starting_structure": "a calculated one from the Alexandria database"}, "ground_state": {"method": "r²SCAN", "program": "dft", "energy_above_hull_meV_per_atom": 33, "magnetic_order": "antiferromagnetic", "kind_of_order_is_decided_in_this_method": false}, "notes_on_the_results": {"notes": ["The density has maxima away from the nuclei, whose 0.25 electrons per formula unit belong to no atom.", "Those maxima are faint: on the way to a nearby nucleus the density falls by at most 0.36%. The charges of a formula unit's atoms add up to the electrons outside the atoms, and so depend on them too.", "No other run in this record confirms LAPW's figures.", "The LAPW run was spin-polarised, and its cell of 9 atoms ended with an absolute magnetisation of 2.95 μB, for the first analysis's 2.68.", "The remaining notes are on the crystal's structure and ground state.", "The magnetic order is undecided, since the lowest states are too close to rank with confidence. DFT often gives a metal weak moments that the real one lacks, so this one's may not be real."]}, "run_times": {"this_property": ["r²SCAN single point with Bader charges (9 atoms, 648 k-points, spin-polarised): 95 s on 16 vCPUs (AMD EPYC).", "r²SCAN all-electron LAPW single point with Bader charges (9 atoms, 648 k-points, spin-polarised): 13 min on 4 vCPUs (Intel Xeon).", "Together these used 78 vCPU-minutes."]}}